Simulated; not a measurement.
{"formula": "Nb2Ir2In", "space_group": "P4/mbm", "property": "orbital make-up of the electronic states", "method": {"name": "r²SCAN, with Löwdin's projections of the states", "program": "our DFT code", "known_error": "In our tests on 61 crystals, our DFT code and VASP agreed within 0.05 eV on a centre and 1 point on a share nine times in ten, but another choice of orbitals often changes a share by 10 to 60% of itself, and typically moves a centre by 0.1 eV, or by 0.3 for an early metal's d and 0.7 for a metal's p."}, "notes": ["Our DFT code projects the states on free atoms' orbitals, made orthogonal by Löwdin's method, and our own script averages over energy, so counts and shares are approximate.", "A shell's centre is the mean energy of the middle 80% of its filled states, over all its element's atoms, and its marks are the means around their 10% and 90% points. Its count includes its share of the bonds, so a formally empty shell has one too.", "Energies are from the Fermi level, and states are counted down to −12 eV, or −17 for Nb 4d, In 5s and In 5p. A shell may have gaps between its marks, so its centre is a mean and needn't be a level. Weight in a distant band can pull a mark far out, and the centre too.", "Densities of states are of both spins, and are converged to about 5%, except beside narrow peaks and in dips. Those at the Fermi level are averaged over about 0.1 eV, so beside a steep edge they take in its tail.", "The rest of the states lies in shells that aren't named, such as most elements' outer s, or in no orbital, as between the atoms. Most metals' empty p shells aren't projected on, so their neighbours' counts and shares take in part of that weight.", "These states are calculated without spin–orbit coupling, which would split In 5p and Ir 5d."], "structure": {"cell": {"a": 7.711, "c": 2.938}, "sites": [["Nb", "4g", 0.1637, 0.6637, 0], ["Ir", "4h", 0.3711, 0.8711, 0.5], ["In", "2b", 0, 0, 0.5]], "relaxed_in": "r²SCAN", "starting_structure": "a calculated one from the Alexandria database"}, "values": {"filled_shells": {"Nb 4d": {"electrons_per_atom": 4.2, "centre_eV": -3.05, "lower_mark_eV": -5.8, "upper_mark_eV": -0.6}, "Ir 5d": {"electrons_per_atom": 7.9, "centre_eV": -3.55, "lower_mark_eV": -5.4, "upper_mark_eV": -1.7}, "In 5s": {"electrons_per_atom": 1.1, "centre_eV": -6.5, "lower_mark_eV": -8.8, "upper_mark_eV": -2.0}, "In 5p": {"electrons_per_atom": 2.3, "centre_eV": -3.61, "lower_mark_eV": -7.0, "upper_mark_eV": -0.8}}, "states_at_the_fermi_level_per_eV_per_atom": 0.51, "mean_states_per_eV_per_atom_in_ranges_from_the_fermi_level": {"−1.5 to 0 eV": 0.62, "−0.3 to 0 eV": 0.47, "0 to 0.3 eV": 0.56, "0 to 1.5 eV": 0.68}, "shares_at_the_fermi_level_percent": {"Nb 4d": 53, "Ir 5d": 23, "In 5p": 10, "In 5s": 3, "the rest": 11}, "states_at_the_fermi_level_per_eV_per_atom_of_its_element": {"Nb 4d": 0.67, "Ir 5d": 0.29, "In 5s": 0.068, "In 5p": 0.26}}, "ground_state": {"method": "r²SCAN", "program": "our DFT code", "energy_above_hull_meV_per_atom": 11, "magnetic_order": "none"}, "notes_on_the_results": {"notes": ["Within 1.5 eV of the Fermi level the density of states, per eV and atom and averaged over about 0.1 eV, is highest (1.12) at the upper end of that range. Within 1.5 eV of the Fermi level it is lowest (0.40) at +0.45 eV."]}, "run_times": {"this_property": ["Our DFT code, r²SCAN single point with density of states (10 atoms, 300 k-points, 1,782-point k-mesh for the density of states): 22 s on 16 vCPUs (AMD EPYC)."]}}